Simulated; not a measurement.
{"series": "Ir on Pb's site in different crystals", "what_changes": "the host, in order of its band gap", "about": "These values are gathered from the members' own records, and the series may have further members that aren't given here. A pair of members is compared in the methods that have both. The methods disagree on it if two put it in opposite orders, each by more than any stated margin, and it's otherwise too close to tell if one is within that margin. Signs are counted likewise. A percentage is null where the mean size is within the margin. Agreement between methods doesn't show that they're right.", "quantities": [{"quantity": "the donor level, at which it stops being positive, in eV below the conduction-band bottom", "methods_and_checks": ["Each member is one guest atom in a supercell at one k-point, corrected for the cell's size, and usually by a larger cell in r²SCAN, which in narrow gaps has four. With VASP its structures were searched for in PBEsol and relaxed in r²SCAN, with rVV10 where that is named. The hybrids HSE06 and DD-RSH-CAM, in our DFT code, start mainly from those and from each other's, and r²SCAN's levels are set against HSE06's band edges, so the three aren't independent. Spin–orbit coupling is left out. Where an element has several sites, members may be on different ones. A value that isn't settled is left out, and the members' own records have further doubts. On 104 measured levels r²SCAN was 14% of the gap off on average, which passed our mark. It missed on 3d metals on a site and in Ge. On 105 measured levels HSE06 was 13% of the gap off on average, which passed our mark. It missed on 3d metals on a site, on interstitials and in Ge. On 98 measured levels DD-RSH-CAM was 16% of the gap off on average, which passed our mark. It missed on 3d metals on a site, on interstitials, in Ge, on single acceptors, on interstitial hydrogen and on 3d metals. The tests of the method as it's run here weren't blind: the calculation, and our rules for which values count, were refined after results on those cases had been seen, though nothing was fitted to them. In earlier blind tests against measurement, all three passed our mark on hydrogen and missed it on single donors, and r²SCAN passed it on 3d metals and missed it on single acceptors. A level in the gap is never negative, so the tally of signs says nothing here."], "members": [{"member": "PbSe (Fm-3m)", "note": "A hydrogen-like model gives it in each method.", "r²SCAN+rVV10": 0.0, "HSE06": 0.0, "DD-RSH-CAM": 0.0}, {"member": "PbS (Fm-3m)", "note": "It is (+1/−3) in r²SCAN+rVV10. A hydrogen-like model gives it in HSE06 and DD-RSH-CAM.", "r²SCAN+rVV10": 0.0, "HSE06": 0.0, "DD-RSH-CAM": 0.0}, {"member": "PbTiO3 (P4mm)", "r²SCAN": 2.06, "HSE06": 2.03, "DD-RSH-CAM": 2.45}, {"member": "Pb2ZrTiO6 (R3m)", "r²SCAN": 2.4, "HSE06": 2.41, "DD-RSH-CAM": 2.6}], "agreement": {"margin": 0.05, "all methods": {"on_each_member's_sign": {"agree": 2, "disagree": 0, "too_close_to_tell": 2}, "on_each_pair's_order": {"agree": 5, "disagree": 0, "too_close_to_tell": 1}}, "DD-RSH-CAM against HSE06": {"on_each_member's_sign": {"agree": 2, "disagree": 0, "too_close_to_tell": 2}, "on_each_pair's_order": {"agree": 5, "disagree": 0, "too_close_to_tell": 1}, "mean_difference": 0.153, "mean_absolute_difference_as_percent_of_the_mean_size": 13.7, "mean_absolute_difference_in_changes_between_members_as_percent_of_their_mean_size": 15.7}, "r²SCAN+rVV10 against HSE06": {"on_each_member's_sign": {"agree": 0, "disagree": 0, "too_close_to_tell": 2}, "on_each_pair's_order": {"agree": 0, "disagree": 0, "too_close_to_tell": 1}, "mean_difference": 0.0, "mean_absolute_difference_as_percent_of_the_mean_size": null, "mean_absolute_difference_in_changes_between_members_as_percent_of_their_mean_size": null}, "r²SCAN against HSE06": {"on_each_member's_sign": {"agree": 2, "disagree": 0}, "on_each_pair's_order": {"agree": 1, "disagree": 0}, "mean_difference": 0.01, "mean_absolute_difference_as_percent_of_the_mean_size": 0.9, "mean_absolute_difference_in_changes_between_members_as_percent_of_their_mean_size": 10.5}}}, {"quantity": "the acceptor level, at which it turns negative, in eV above the valence-band top", "methods_and_checks": ["Each member is one guest atom in a supercell at one k-point, corrected for the cell's size, and usually by a larger cell in r²SCAN, which in narrow gaps has four. With VASP its structures were searched for in PBEsol and relaxed in r²SCAN, with rVV10 where that is named. The hybrids HSE06 and DD-RSH-CAM, in our DFT code, start mainly from those and from each other's, and r²SCAN's levels are set against HSE06's band edges, so the three aren't independent. Spin–orbit coupling is left out. Where an element has several sites, members may be on different ones. A value that isn't settled is left out, and the members' own records have further doubts. On 104 measured levels r²SCAN was 14% of the gap off on average, which passed our mark. It missed on 3d metals on a site and in Ge. On 105 measured levels HSE06 was 13% of the gap off on average, which passed our mark. It missed on 3d metals on a site, on interstitials and in Ge. On 98 measured levels DD-RSH-CAM was 16% of the gap off on average, which passed our mark. It missed on 3d metals on a site, on interstitials, in Ge, on single acceptors, on interstitial hydrogen and on 3d metals. The tests of the method as it's run here weren't blind: the calculation, and our rules for which values count, were refined after results on those cases had been seen, though nothing was fitted to them. In earlier blind tests against measurement, all three passed our mark on hydrogen and missed it on single donors, and r²SCAN passed it on 3d metals and missed it on single acceptors. A level in the gap is never negative, so the tally of signs says nothing here."], "members": [{"member": "PbSe (Fm-3m)", "note": "None was found in each method."}, {"member": "PbS (Fm-3m)", "note": "It is (+1/−3) in r²SCAN+rVV10. None was found in HSE06 and DD-RSH-CAM.", "r²SCAN+rVV10": 0.8}, {"member": "PbTiO3 (P4mm)", "r²SCAN": 1.28, "HSE06": 1.42, "DD-RSH-CAM": 1.8}, {"member": "Pb2ZrTiO6 (R3m)", "r²SCAN": 1.8, "HSE06": 1.87, "DD-RSH-CAM": 2.2}], "agreement": {"margin": 0.05, "all methods": {"on_each_member's_sign": {"agree": 2, "disagree": 0}, "on_each_pair's_order": {"agree": 1, "disagree": 0}}, "HSE06 against r²SCAN": {"on_each_member's_sign": {"agree": 2, "disagree": 0}, "on_each_pair's_order": {"agree": 1, "disagree": 0}, "mean_difference": 0.105, "mean_absolute_difference_as_percent_of_the_mean_size": 6.8, "mean_absolute_difference_in_changes_between_members_as_percent_of_their_mean_size": 13.5}, "DD-RSH-CAM against r²SCAN": {"on_each_member's_sign": {"agree": 2, "disagree": 0}, "on_each_pair's_order": {"agree": 1, "disagree": 0}, "mean_difference": 0.46, "mean_absolute_difference_as_percent_of_the_mean_size": 29.9, "mean_absolute_difference_in_changes_between_members_as_percent_of_their_mean_size": 23.1}}}, {"quantity": "formation energy from the elements at 0 K, with the Fermi level in mid-gap, in eV", "methods_and_checks": ["The guest comes from its element at 0 K, and any atom that it replaces returns to its own, so no compound limits their chemical potentials. The Fermi level is in the middle of HSE06's gap, and each method has its own lowest charge there. The elements have r²SCAN's structures and magnetic orders in each method, but for weak moments and moves worth under 0.05 eV, and any change that r²SCAN found in a larger supercell is added in each. Unless it's noted otherwise, the r²SCAN and rev-vdW-DF2 values are VASP's, shifted by our DFT code's difference from it on single points in r²SCAN. The HSE06 value comes from the same code and supercells as its levels, with no dispersion forces. The rev-vdW-DF2 value comes from single points in VASP on r²SCAN's structures and spins, at each charge within 0.5 eV of the lowest in r²SCAN. HSE06's and rev-vdW-DF2's formation energies haven't been checked against measurements."], "members": [{"member": "PbSe (Fm-3m)", "note": "HSE06's value rests on elemental Ir, and a hybrid is poorly suited to a metal with partly filled d bands.", "r²SCAN+rVV10": 2.65, "HSE06": 1.95, "rev-vdW-DF2": 2.46}, {"member": "PbS (Fm-3m)", "note": "HSE06's value rests on elemental Ir, and a hybrid is poorly suited to a metal with partly filled d bands.", "r²SCAN+rVV10": 2.4, "HSE06": 1.73, "rev-vdW-DF2": 2.33}, {"member": "PbTiO3 (P4mm)", "note": "HSE06's value rests on elemental Ir, and a hybrid is poorly suited to a metal with partly filled d bands.", "r²SCAN": 3.55, "HSE06": 3.06, "rev-vdW-DF2": 3.44}, {"member": "Pb2ZrTiO6 (R3m)", "note": "HSE06's value rests on elemental Ir, and a hybrid is poorly suited to a metal with partly filled d bands.", "r²SCAN": 3.48, "HSE06": 2.93, "rev-vdW-DF2": 3.44}], "agreement": {"margin": 0.1, "all methods": {"on_each_member's_sign": {"agree": 4, "disagree": 0}, "on_each_pair's_order": {"agree": 5, "disagree": 0, "too_close_to_tell": 1}}, "rev-vdW-DF2 against HSE06": {"on_each_member's_sign": {"agree": 4, "disagree": 0}, "on_each_pair's_order": {"agree": 5, "disagree": 0, "too_close_to_tell": 1}, "mean_difference": 0.5, "mean_absolute_difference_as_percent_of_the_mean_size": 20.7, "mean_absolute_difference_in_changes_between_members_as_percent_of_their_mean_size": 13.3}, "r²SCAN+rVV10 against HSE06": {"on_each_member's_sign": {"agree": 2, "disagree": 0}, "on_each_pair's_order": {"agree": 1, "disagree": 0}, "mean_difference": 0.685, "mean_absolute_difference_as_percent_of_the_mean_size": 37.2, "mean_absolute_difference_in_changes_between_members_as_percent_of_their_mean_size": 13.6}, "r²SCAN against HSE06": {"on_each_member's_sign": {"agree": 2, "disagree": 0}, "on_each_pair's_order": {"agree": 0, "disagree": 0, "too_close_to_tell": 1}, "mean_difference": 0.52, "mean_absolute_difference_as_percent_of_the_mean_size": 17.4, "mean_absolute_difference_in_changes_between_members_as_percent_of_their_mean_size": 46.2}}}]}